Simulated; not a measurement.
{"formula": "Rb3Y3ZrTe8", "space_group": "R-3m", "property": "relaxed structure and formation energy", "method": {"name": "r²SCAN+rVV10", "program": "dft"}, "notes": ["A learned potential took the relaxation's first steps, and DFT finished it. No distortion of lower symmetry was looked for, except any that an order of spins or orbitals brings, so the crystal may be unstable against one.", "The values with spin–orbit coupling rest on a further run, with no atom moved. All the others leave it out.", "The hull is built from a list of measured and predicted phases of these elements, in the same method. Most of those were relaxed by a learned potential and then loosely by DFT, which in a few left the potential's cell as it was.", "In our tests the cohesive energies of 22 transition metals missed by 0.4 eV per atom on average, and a compound carries its elements' errors in proportion.", "A label such as Te1 counts that element's sites, in the structure's order.", "The formation energy is relative to bcc Rb, hcp Y (ferromagnetic in r²SCAN+rVV10, unlike the real metal; the moments lower that metal by about 40 meV per Y atom), ω-Zr (lower in r²SCAN+rVV10 than its usual form) and trigonal Te.", "Our list of phases has no other structure of this formula, so none was compared.", "Without spin–orbit coupling, a narrow gap in r²SCAN+rVV10 of a compound of Sb, Te, Hg or Tl can be too wide as well as too narrow.", "With spin–orbit coupling a gap in r²SCAN+rVV10 is usually too narrow, so it needn't be nearer the real one than the gap without."], "structure": {"cell": {"a": 8.748, "c": 25.852}, "sites": [["Rb", "9d", 0.5, 0, 0.5], ["Y", "9e", 0.5, 0, 0], ["Zr", "3a", 0, 0, 0], ["Te", "6c", 0, 0, 0.2658], ["Te", "18h", 0.1605, 0.8395, 0.0654]], "relaxed_in": "r²SCAN+rVV10", "before_relaxation": {"source": "a calculated one from the Alexandria database", "space_group": "R-3m", "cell": {"a": 8.813, "c": 26.299}, "sites": [["Rb", "9d", 0.5, 0, 0.5], ["Y", "9e", 0.5, 0, 0], ["Zr", "3a", 0, 0, 0], ["Te", "6c", 0, 0, 0.2666], ["Te", "18h", 0.1602, 0.8398, 0.0645]]}}, "values": {"formation_energy_eV_per_atom": -1.515, "energy_above_hull_meV_per_atom": 24, "cohesive_energy_eV_per_atom": 4.28, "band_gap_eV": 1.03, "gap_is_direct": true, "least_direct_gap_eV": 1.03, "density_g_per_cm3": 4.75, "volume_Å3_per_atom": 38.08, "magnetic_order": "none", "formation_energy_with_spin_orbit_eV_per_atom": -1.508, "band_gap_with_spin_orbit_eV": 0.74, "least_direct_gap_with_spin_orbit_eV": 0.74, "dimensions_of_bonding": 3, "is_polar": false, "nearest_neighbours_Å": {"Zr–Te": 2.96, "Y–Te": 3.07, "Rb–Te": 3.6}, "neighbours": {"Rb": "6 Te (2 at 3.60 and 4 at 3.61 Å)", "Y": "6 Te (2 at 3.07 and 4 at 3.08 Å) [YTe₆ octahedron, angles 85 to 95°]", "Zr": "6 Te at 2.96 Å [ZrTe₆ octahedron]", "Te1": "3 Y at 3.07 Å and 3 Rb at 3.60 Å", "Te2": "1 Zr at 2.96 Å, 2 Y at 3.08 Å and 2 Rb at 3.61 Å"}, "lowest_mixture_of_other_formulas": [{"formula": "RbYTe2", "space_group": "R-3m", "share_of_atoms": 0.8, "formation_energy_eV_per_atom": -1.66, "structure_is_by_analogy": true}, {"formula": "ZrTe2", "space_group": "P-3m1", "share_of_atoms": 0.2, "formation_energy_eV_per_atom": -1.057, "structure_is_from": "the Materials Project"}], "energy_above_that_mixture_meV_per_atom": 24}, "notes_on_the_results": {"notes": ["Through its 6 Te, Y shares edges with 4 Y and 2 Zr. Through its 6 Te, Zr shares edges with 6 Y. That count leaves out Rb.", "No moments survive from a start with parallel spins.", "The band gap is direct, at Γ."], "on_the_method": {"known_error": "On compounds with a large volume per atom in our tests, it missed measured formation enthalpies by 0.06 eV per atom and volumes by 1.7% on average. Its competing phases and elements may have used any of our builds. Put on one zero, their energies agreed within 0.13 meV per atom in nine of ten, but about one magnetic run in fifty ended in another state."}}, "run_times": {"relaxation_and_ground_state": ["The learned potential PET-MAD, first guess at the structure, which DFT may not use (15 atoms): 14 s on 4 vCPUs (Intel Xeon).", "r²SCAN+rVV10 single point, 2 runs (15 atoms, 16 k-points): 17 s and 30 s (spin-polarised) on 4 vCPUs (Intel Xeon).", "r²SCAN+rVV10 relaxation (15 atoms, 16 k-points, 6 steps): 42 s on 4 vCPUs (Intel Xeon).", "r²SCAN+rVV10 relaxation (15 atoms, 108 k-points, 2 steps): 10 s on 16 vCPUs (Intel Xeon).", "r²SCAN+rVV10 single point with band energies (15 atoms, 25 k-points, bands at 28 k-points): 16 s on 16 vCPUs (Intel Xeon).", "r²SCAN+rVV10 single point with band energies (15 atoms, 25 k-points, bands at 3 k-points): 21 s on 4 vCPUs (Intel Xeon).", "r²SCAN+rVV10+SOC single point with band energies, 2 runs (15 atoms, 16 k-points): 11 s (bands at 7 k-points) and 12 s (with a search for the band edges over many further k-points) on 16 vCPUs (Intel Xeon).", "Together these used 21 vCPU-minutes."]}}